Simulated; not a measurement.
{"formula": "ZrSnS3", "space_group": "Pnma", "property": "point defect", "of": {"defect": "Nb on Zr's site"}, "method": {"name": "HSE06 supercell at one k-point, with the atoms held where r²SCAN+rVV10 left them after a search in PBEsol, and corrected for its size", "program": "VASP 6.6.1, with our DFT code for the band gap and the permittivities, and pydefect 0.10.1 for the correction"}, "notes": ["Charges from +1 to −3 were calculated, in a supercell of 60 atoms whose images lie 10.0 Å apart. There, at one mean-value k-point, away from Γ, VASP relaxed 21 defect structures with PBEsol, and then, with r²SCAN+rVV10, the best at each charge that the defect held. A relaxation stops, often at its first step in the second functional, once it is predicted to gain under 4 meV more in the first or 8 meV in the second, and that gain is counted. One that runs out of steps may have up to 50 meV left. The size correction (after Kumagai and Oba) uses a static permittivity of 16 to 31 by axis.", "VASP then ran HSE06 on six of the defect's structures and on the perfect cell, with the atoms held. Those are the states that were stable in r²SCAN or might become so, with any other spin that lay lowest in PBEsol but that neither of the two could hold, and the hybrid hasn't tested any other charge. The valence-band top is the perfect cell's highest level, moved by r²SCAN's step from its k-point to the true top, and the gap of 1.5 eV is HSE06's by our DFT code. These values leave out spin–orbit coupling, which hardly changes the ground state's gap.", "Each charge's spin was chosen at a k-point that splits degenerate levels, and in PBEsol unless another came close there, so a higher one may be the true one. Only the nearest neighbours are listed, so longer bonds may be left out.", "The remaining notes are on the crystal's structure and ground state.", "The gap in r²SCAN+rVV10 is typically 20 to 30% too narrow, by our tests."], "caution": "Some of these results are doubtful; see the notes after them.", "structure": {"cell": {"a": 9.303, "b": 3.728, "c": 13.83}, "sites": [["Zr", "4c", 0.1622, 0.25, 0.0484], ["Sn", "4c", 0.0445, 0.25, 0.6715], ["S", "4c", 0.0113, 0.25, 0.8921], ["S", "4c", 0.1702, 0.25, 0.4928], ["S", "4c", 0.2719, 0.25, 0.2167]], "relaxed_in": "r²SCAN+rVV10", "starting_structure": "a measured one from the Crystallography Open Database"}, "values": {"host_band_gap_eV": 1.52, "stable_charges": [1, 0, -1, -2], "transition_levels": [{"charges": "+1/0", "above_valence_band_eV": 0.78, "below_conduction_band_eV": 0.75}, {"charges": "0/-1", "above_valence_band_eV": 1.25, "below_conduction_band_eV": 0.27}, {"charges": "-1/-2", "above_valence_band_eV": 1.51, "below_conduction_band_eV": 0.02}]}, "ground_state": {"method": "r²SCAN+rVV10", "program": "our DFT code", "energy_above_hull_meV_per_atom": 0, "magnetic_order": "none"}, "notes_on_the_results": {"notes": ["As the Fermi level rises through the gap, the defect's charge goes from +1 to 0, then −1, then −2. (+1/0) lies 0.78 eV above the valence-band top and 0.75 eV below the conduction-band bottom. (0/−1) lies 1.25 eV above the valence-band top and 0.27 eV below the conduction-band bottom. (−1/−2) lies 1.51 eV above the valence-band top and 0.02 eV below the conduction-band bottom.", "Counting from the valence-band top, the study from r²SCAN+rVV10's energies, in the same gap, has (+1/0) at 0.89 eV; (0/−1) at 1.20 eV; (−1/−2) at 1.41 eV.", "At a charge of +1, it has 6 S at 2.42 to 2.55 Å, where Zr had 6 S at 2.54 to 2.60 Å. At a charge of 0, with one unpaired electron and 85% of the atoms' spin on one Nb, it has 6 S at 2.45 to 2.58 Å, where Zr had 6 S at 2.54 to 2.60 Å. At a charge of −1, with two unpaired electrons and 78% of the atoms' spin on one Nb, it has 6 S at 2.53 to 2.57 Å, where Zr had 6 S at 2.54 to 2.60 Å. At a charge of −2, with three unpaired electrons and 73% of the atoms' spin on one Nb, it has 6 S at 2.54 to 2.62 Å, where Zr had 6 S at 2.54 to 2.60 Å.", "Where Nb has a partly filled d or f shell, its levels are less sure, since its structures and spins come from semilocal functionals, and a hybrid too can misplace such a shell. That near the conduction-band bottom, and at so high a charge, (−1/−2) may not lie in the gap at all, given the error of the correction for the cell's size."], "on_the_method": {"known_error": "Twenty donors' levels were 0.13 eV from measured ones on average, but the eight deeper than 0.1 eV were 0.3 off and the worst 1.2."}}, "run_times": {"this_property": ["Our DFT code, r²SCAN single point, 2 runs (20 atoms): 8 s (20 k-points) and 48 s (84 k-points) on 4 vCPUs.", "Our DFT code, r²SCAN single point with band energies (20 atoms, 20 k-points, bands at 93 k-points): 15 s on 16 vCPUs (AMD EPYC).", "Our DFT code, r²SCAN single point with band energies (20 atoms, 20 k-points, bands at 14 k-points): 28 s on 4 vCPUs (Intel Xeon).", "Our DFT code, HSE06 single point with band energies (20 atoms, 32 k-points, bands at 3 k-points): 2.9 min on 32 vCPUs (AMD EPYC).", "Our DFT code, r²SCAN single point with band energies (20 atoms, 48 k-points, bands at 4 k-points): 16 s on 4 vCPUs (AMD EPYC).", "Our DFT code, r²SCAN DFPT Γ-point phonons, permittivity and Born charges with their ground state (20 atoms, 60 k-points, further k-points of its own for the field's response): 2.4 min on 16 vCPUs (AMD EPYC).", "pydefect, finite-size charge corrections, 32 runs: 2 to 5 s each on 4 vCPUs (AMD EPYC), summing to 90 s.", "Its runs, timed or not, include those on the perfect crystal, and the semilocal search for the defect's structures."]}}